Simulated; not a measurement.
{"title": "the first reaction of ClF₃ near the Si–N back bond of (*N)₃SiF, on amorphous Si₃N₄ with 4.3 F and 4.3 NH per nm², at site 1", "sort": "an etchant's first reaction at a bond", "process": "chemical etching, by neutral molecules or atoms in a vacuum, with no ions, light or solvent", "equation": "the surface + ClF₃(g) → ClF (near the surface, with no covalent bond to it) + F (on a further Si60) + F (on a further Si69), with the surface's N39–Si60 and N50–Si69 parted, and N39–N50 formed", "notation": "A star marks an atom that is bound to the rest of the solid, a dot a dangling bond, and (g) one molecule or atom in the gas.", "surface": "amorphous Si₃N₄ with 4.3 F and 4.3 NH per nm². The values are those of this slab's site 1 alone, and a glass's other sites can differ widely, even with the same formula.", "molecules": ["ClF₃, chlorine trifluoride"], "method": {"slab": "The slab was cut from a glass that learned NEP potentials quenched from the melt, and that r²SCAN+rVV10 relaxed to zero stress. Its lower part is held, and the cut bonds there are capped with H. The learned PET-MAD-S 1.6 annealed both the glass and the slab's top, and r²SCAN+rVV10 then chose among several forms. For this record DFT relaxed all but the 39 held atoms of the slab's 95 (Si₃₁N₄₁H₁₈F₅), in a periodic cell of 10.73 by 10.87 Å at 87° (1.16 nm²) that is 25 Å high. The cell's sides and the held atoms' places were set beforehand, with our DFT code, another plane-wave PAW code.", "dft": "Plane-wave PAW DFT in VASP 6.6.1, with a cutoff of 500 eV, the Γ point alone, Gaussian smearing of 0.01 eV and a dipole correction. Each gas is one molecule in a box, at the same cutoff. The PAW datasets are VASP's Cl_h, F_GW_new, H_GW, N_GW_new and Si, whose projectors are applied in real space on slabs. Structures were converged on r²SCAN+rVV10's own forces, to 0.03 eV/Å unless a doubt says otherwise, by our optimiser, in which a learned potential only chooses the next point. Each energy is then a single point from a fresh start, with its total moment held at a whole number. Where a closed shell on a slab had orbitals that polarise easily, or a narrow gap, a start with opposed moments was tried too, and a triplet if that won, if the gap was narrow or, in r²SCAN+rVV10, if one atom had filled and empty levels close together. A molecule with a small gap was tried at other total moments. Other methods began from r²SCAN+rVV10's moments, and on a slab kept an open shell's total. The lowest state is given, and that search can miss a lower one. The values in HSE06-D3(BJ), rev-vdW-DF2 and RPBE are such single points on r²SCAN+rVV10's structures, and not those methods' own minima or saddles. RPBE has no dispersion term, so can put a state that dispersion binds, as it does a large adsorbed molecule, far too high. Short launches in RPBE start each run, seed its spins, and print the charges of r²SCAN+rVV10's orbitals, which they then hold still. Their energies and forces, of which VASP can warn, aren't used. HSE06's exact exchange is on VASP's coarser grid (PRECFOCK = Fast), which by an estimate puts about 1% of such cases off by 0.02 to 0.05 eV, or over 10% of a small value.", "search": "Paths were searched with the potential PET-MAD (PET-MAD-S 1.6, learned from r²SCAN without spin), with D3(BJ) added. From 14 choices of reacting atoms it relaxed 112 poses with the bonds half made, tried to climb from 17 of them to saddles, and drove the bonds from 10 other starts, and found 14 paths, repeats included. The choices were of these sorts: end on; side on. 2 of the lowest paths were then tried in DFT. The record gives one that runs downhill from the gas if there is one, and otherwise the lowest, preferring those without side reactions. Each saddle has a negative curvature in DFT, and was followed down on both sides. A lower path, or another reaction altogether, may exist. Any barrier between the gas and the path's start wasn't searched for in DFT. Beside those counts, a second search from 40 new starts, with another learned potential, offered DFT no further path. Paths that begin after some other reaction were refused.", "zero_point_terms": "They are harmonic, from the vibrations of 8 atoms at and around the reacting bonds, with all the others held. DFT's are from central differences of 0.03 Å, which soften the turning of an X–H, so that a free H₂'s or HF's reads up to about 200i cm⁻¹. "}, "known_errors": ["Where 17 saddles from the same search were set against experiments, mostly for small molecules on silicon and metals, r²SCAN+rVV10's energy from the gas was off by 0.38 eV on average (70% of their mean size), and too low in 16. Against seven measured activation energies of eliminations from silanes, halodisilanes and germanes in the gas, r²SCAN+rVV10 with zero-point terms was off by 0.18 eV on average (8%), and missed our mark on the changes between like reactions (0.28 eV off, or about 100% of their mean size). On those molecules ωB97M-V (7%) and CCSD(T) (5%) met our marks. The highest step of one atom's removal didn't predict the measured activation energies of eight whole etches of Si and SiO₂, and missed our mark. Three of those, all by halogens or their atoms, had a stage for which no path to a stable product was found, and the other five were off by 0.8 eV on average (about 80%). These checks, and any counts of repeated searches, are from calculations in our DFT code, another code. The quickest 26 of 28 steps that were searched afresh in both codes had the same sort of outcome, though in one a search found only a part of the path. Their r²SCAN+rVV10 barriers and other energies differed by a mean 0.018 eV (under 2%), and by at most 0.05 eV but for two reaction energies (0.13 and 0.28 eV), whose searches probably found different products. The other 2 weren't compared.", "In a random 44 steps with a whole barrier, a harder search from another seed moved that by a mean 0.04 eV (3%), and lowered no highest saddle by over 0.05 eV, but in two it found only a barrier 0.3 or 0.5 eV (5 or 48%) higher. Of eight with a partial or stray path, it lowered one by 1.05 eV (75% of those barriers' mean). Of 11 with no barrier, it gave a saddle in one. ", "Energies are electronic ones, extrapolated to no smearing, with no zero-point, thermal or entropy terms and no spin–orbit coupling. They hold for this slab and coverage, and the slab's size wasn't varied for this case.", "Only this bond was searched, so the etchant may react more easily at another. "], "doubts": ["This is one patch of 1.2 nm² of one glass, whose sites differ from each other and from other patches'. Its top has tetrahedra that share an edge, which may be unusually reactive.", "Some of these results are doubtful; see the notes after them."], "reacting_bonds": {"mechanism_searched": "A search for the cleavage of just this bond found no path from the whole etchant and surface. So this one asked only for one Cl–F bond's parting beside it, and the equation tells what followed.", "how_the_search_began": "end on", "bonds_to_break": ["F98–Cl96"], "pairs_that_the_search_drew_together": ["N70–F98"]}, "outcome": "One saddle was found on the path.", "values": [{"quantity": "barrier", "definition": "The energy of the saddle less that of the adsorbed complex. The path itself starts 0.39 eV above the latter, and no barrier between those two was calculated.", "eV": {"r²SCAN+rVV10": 0.49, "HSE06-D3(BJ)": 0.65, "rev-vdW-DF2": 0.47, "RPBE": 0.41}, "agreement": "The slab's 3 methods with dispersion span 0.18 eV, or 37% of r²SCAN+rVV10's value.", "zero_point_term_to_add_eV": {"r²SCAN+rVV10": -0.03}}, {"quantity": "saddle's energy from the gas", "definition": "The energy of the saddle less that of the reactants apart. It's negative where the saddle lies below the gas's level.", "eV": {"r²SCAN+rVV10": -0.31, "HSE06-D3(BJ)": 0.1, "rev-vdW-DF2": -0.37, "RPBE": 0.21}, "agreement": "The slab's 3 methods with dispersion disagree on the sign, and span 0.47 eV, or 152% of r²SCAN+rVV10's value. RPBE, without dispersion, has the opposite sign to r²SCAN+rVV10.", "zero_point_term_to_add_eV": {"r²SCAN+rVV10": -0.02}}, {"quantity": "reverse barrier, with further reactions", "definition": "The energy of the saddle less that of the path's end. It isn't that of the equation as written, since other bonds have changed too (in the path's end, N39–N50 formed).", "eV": {"r²SCAN+rVV10": 4.22, "HSE06-D3(BJ)": 4.55, "rev-vdW-DF2": 3.87, "RPBE": 4.07}, "agreement": "The slab's 3 methods with dispersion span 0.68 eV, or 16% of r²SCAN+rVV10's value.", "zero_point_term_to_add_eV": {"r²SCAN+rVV10": -0.03}}, {"quantity": "adsorption energy", "definition": "The energy of the adsorbed complex less that of the reactants apart. It's negative where the gas binds, before it reacts. Only places near the reacting sites were searched.", "eV": {"r²SCAN+rVV10": -0.8, "HSE06-D3(BJ)": -0.56, "rev-vdW-DF2": -0.83, "RPBE": -0.2}, "agreement": "The slab's 3 methods with dispersion agree on the sign, and span 0.27 eV, or 34% of r²SCAN+rVV10's value. RPBE, without dispersion, has the same sign as r²SCAN+rVV10.", "zero_point_term_to_add_eV": {"r²SCAN+rVV10": 0.01}}, {"quantity": "reaction energy, with further reactions", "definition": "The energy of the path's end less that of the reactants apart. It's negative where the step releases energy. The product is the minimum in which this path ends, and may not be the lowest. It includes changes that the search didn't ask for (in the path's end, N39–N50 formed).", "eV": {"r²SCAN+rVV10": -4.53, "HSE06-D3(BJ)": -4.45, "rev-vdW-DF2": -4.24, "RPBE": -3.86}, "agreement": "The slab's 3 methods with dispersion agree on the sign, and span 0.29 eV, or 6% of r²SCAN+rVV10's value. RPBE, without dispersion, has the same sign as r²SCAN+rVV10.", "zero_point_term_to_add_eV": {"r²SCAN+rVV10": 0.01}}], "rate_constants": {"about": "log₁₀ of rates in s⁻¹ over one saddle at one site, by harmonic transition-state theory. Each takes its method's energies, and r²SCAN+rVV10's quantum vibrations of the atoms that the zero-point terms cover, with those under 50 cm⁻¹ raised to that. The spread is that of the methods with dispersion. It isn't the whole error, since tunnelling, other paths, anharmonic motion and the other atoms' entropy are left out. None is given where a barrier is too low for the theory, or from a molecule that the method binds by under 3kT. They haven't been checked against measurements, and aren't rates of growth or etching.", "tables": [{"of": "From the gas over the saddle. It's for a free site and an ideal gas at 1 Torr, and holds while adsorbed molecules mostly desorb again. None is given where they would mostly fill the site.", "rates": [{"celsius": 25, "log10_per_second": {"r²SCAN+rVV10": null, "HSE06-D3(BJ)": -0.8, "rev-vdW-DF2": null, "RPBE": -2.7}}, {"celsius": 250, "log10_per_second": {"r²SCAN+rVV10": 4.2, "HSE06-D3(BJ)": 0.2, "rev-vdW-DF2": 4.7, "RPBE": -0.9}, "spread_in_decades": 4.5}, {"celsius": 600, "log10_per_second": {"r²SCAN+rVV10": 3.3, "HSE06-D3(BJ)": 1.0, "rev-vdW-DF2": 3.7, "RPBE": 0.3}, "spread_in_decades": 2.7}]}, {"of": "From the adsorbed complex over the saddle. The molecule can desorb instead, so this doesn't rank gases by how readily they react.", "rates": [{"celsius": 25, "log10_per_second": {"r²SCAN+rVV10": 4.5, "HSE06-D3(BJ)": 1.8, "rev-vdW-DF2": 5.0, "RPBE": 6.0}, "spread_in_decades": 3.2}, {"celsius": 250, "log10_per_second": {"r²SCAN+rVV10": 8.0, "HSE06-D3(BJ)": 6.5, "rev-vdW-DF2": 8.3, "RPBE": 8.9}, "spread_in_decades": 1.8}, {"celsius": 600, "log10_per_second": {"r²SCAN+rVV10": 9.9, "HSE06-D3(BJ)": 9.0, "rev-vdW-DF2": 10.1, "RPBE": null}, "spread_in_decades": 1.1}]}]}, "notes": ["In the potential, 6 of the 14 paths that were found reached the product with no saddle.", "HSE06-D3(BJ)'s values, and any that build on them, are less sure for the saddle, where r²SCAN+rVV10's gap is under 0.3 eV, since exact exchange on so few k-points can open a false gap."], "states": {"about": "All of these are r²SCAN+rVV10's, unless a key names another method. An atom's number is its place in the cell, and a bonded neighbour is any atom within about 1.3 times the sum of the covalent radii, which at a saddle can be a mere contact. Energies count from the surface before the step, with any arriving gas far away. An imaginary wavenumber is from DFT's curvature along a direction that the optimiser's model gave, so its size is roughly a lower limit. An atom's moment is that within its Voronoi cell. A slab's gap and edges are those of the whole thin slab at its k-points, surface states and underside included, so they aren't the material's own. Where a molecule has no bound empty level, its LUMO is a state of its box. The dipole is the whole cell's, and is positive where its positive end is on top. Bader's charges are from VASP's smooth valence density, in basins that critic2 found, and in tests lay up to 0.23 e from those of our DFT code (about 6% of Si's, and 10% of H's). ", "in_order": [{"state": "the surface before the step", "is": "a minimum", "bonded_neighbours_Å": {"N70": "Si69 1.74, Si71 1.77, Si60 1.79"}, "bader_charges_e": {"N70": -2.29}, "gap_eV": {"r²SCAN+rVV10": 4.04, "HSE06-D3(BJ)": 4.97}, "band_edges_from_the_vacuum_eV": {"r²SCAN+rVV10": {"highest_filled": -6.24, "lowest_empty": -2.2}, "HSE06-D3(BJ)": {"highest_filled": -6.93, "lowest_empty": -1.96}}, "dipole_e_Å": -0.63}, {"state": "the arriving gas", "is": "a molecule of ClF₃", "lengths_Å": {"F98–Cl96": 1.61}, "bonded_neighbours_Å": {"Cl96": "F98 1.61, F97 1.72, F99 1.72", "F98": "Cl96 1.61"}, "bader_charges_e": {"Cl96": 1.3, "F98": -0.36}, "homo_lumo_gap_eV": {"r²SCAN+rVV10": 3.45, "HSE06-D3(BJ)": 5.15}}, {"state": "the adsorbed complex", "is": "a minimum off the path, the lowest that was found with the gas whole, which may lie at another site", "energy_eV": -0.8, "lengths_Å": {"F98–Cl96": 1.68, "Cl96–N72": 2.26, "F97–H87": 1.81}, "bonded_neighbours_Å": {"N72": "H90 1.02, Si69 1.78, Si59 1.79", "H87": "N68 1.02", "Cl96": "F98 1.68, F99 1.75, F97 1.83", "F97": "Cl96 1.83", "F98": "Cl96 1.68"}, "bader_charges_e": {"N72": -1.79, "H87": 0.55, "Cl96": 1.15, "F97": -0.56, "F98": -0.4, "sum over the atoms from the gas": -0.29}, "gap_eV": {"r²SCAN+rVV10": 3.11, "HSE06-D3(BJ)": 4.15}, "dipole_e_Å": -1.27}, {"state": "the path's start", "is": "a minimum", "energy_eV": -0.41, "lengths_Å": {"F98–Cl96": 1.62, "N70–F98": 3.07}}, {"state": "the saddle", "is": "a saddle", "energy_eV": -0.31, "lengths_Å": {"F98–Cl96": 1.73, "N70–F98": 3.04}, "imaginary_wavenumber_per_cm": 213, "bonded_neighbours_Å": {"N70": "Si69 1.76, Si71 1.76, Si60 1.79", "Cl96": "F97 1.68, F98 1.73, F99 1.84", "F98": "Cl96 1.73"}, "bader_charges_e": {"N70": -2.23, "Cl96": 1.11, "F98": -0.38, "sum over the atoms from the gas": -0.28}, "moments_muB": {"cell": 0.0, "Cl96": 0.14}, "gap_eV": {"r²SCAN+rVV10": 0.14, "HSE06-D3(BJ)": 0.74}, "dipole_e_Å": -0.72, "other_bonds_since_the_reactants": "Si69–F99 formed"}, {"state": "the path's end", "is": "a minimum", "energy_eV": -4.53, "lengths_Å": {"F98–Cl96": 4.02, "N70–F98": 2.74}, "bonded_neighbours_Å": {"N70": "Si60 1.75, Si69 1.76, Si71 1.77", "Cl96": "F97 1.64", "F98": "Si60 1.60"}, "bader_charges_e": {"N70": -2.27, "Cl96": 0.39, "F98": -0.85, "sum over the atoms from the gas": -1.71}, "gap_eV": {"r²SCAN+rVV10": 2.24, "HSE06-D3(BJ)": 3.69}, "dipole_e_Å": -1.12, "other_bonds_since_the_reactants": "N39–N50, Si60–F98 and Si69–F99 formed, and N39–Si60, N50–Si69 and Cl96–F99 parted"}]}, "structures": {"about": "Positions in Å of the reacting groups and the atoms that hold them, with the vacuum along +z. The minima and saddles are r²SCAN+rVV10's. The slab is periodic in its plane, so two bonded atoms may be printed a cell apart.", "the path's start": "Si60 4.38 10.71 12.26; Si69 2.13 9.35 12.88; N70 2.93 10.85 13.31; Si71 1.86 12.26 13.20; Cl96 3.55 10.10 16.24; F97 3.65 11.50 17.19; F98 4.97 10.52 15.57; F99 3.59 8.69 15.20", "the saddle": "Si60 4.38 10.71 12.27; Si69 2.15 9.31 12.97; N70 2.92 10.87 13.28; Si71 1.85 12.27 13.19; Cl96 3.41 9.94 16.12; F97 3.58 11.14 17.27; F98 4.97 10.37 15.48; F99 3.36 8.65 14.80", "the path's end": "Si60 4.80 10.78 13.25; Si69 2.61 9.08 13.50; N70 3.06 10.79 13.39; Si71 1.92 12.14 13.21; Cl96 2.27 9.91 16.87; F97 1.52 10.82 18.01; F98 5.46 11.02 14.69; F99 3.25 8.53 14.86"}, "notes_on_the_results": {"doubts": ["By the path's end, N39–N50 formed, and N39–Si60, N50–Si69 and Cl96–F99 parted too. The search didn't ask for that, and the energies include it.", "Another proposed path, which might be lower, came to nothing in DFT. A self-consistent calculation didn't converge."]}, "run_times": ["search for the lowest product with the learned potential PET-MAD and D3(BJ), 2 runs (99 atoms): 438 to 493 s each on 16 vCPUs (AMD EPYC).", "search for the step's paths with the learned potential PET-MAD and D3(BJ), 2 runs (99 atoms): 4,509 to 7,008 s each on 16 vCPUs (AMD EPYC).", "starts for a second search with the learned potential PET-MAD and D3(BJ), 2 runs (99 atoms): 356 to 379 s each on 8 vCPUs (AMD EPYC, Intel Xeon).", "searches for saddles and their ends with a learned potential, and not DFT, 2 runs (99 atoms): 153 to 211 s each on one shared H100.", "r²SCAN+rVV10 relaxation in VASP, with the learned potential PET-MAD choosing the steps (95 atoms): 328 s on 16 vCPUs (AMD EPYC).", "r²SCAN+rVV10 single point in VASP, after a rough start in RPBE, 15 runs (95 to 99 atoms): 155 to 1,810 s each on 32 vCPUs (AMD EPYC, Intel Xeon).", "r²SCAN+rVV10 relaxation of a molecule in VASP, with the learned potential PET-MAD choosing the steps (4 atoms): 225 s on 8 vCPUs (Intel Xeon).", "r²SCAN+rVV10 single point of a molecule in VASP, after a rough start in RPBE (4 atoms): 160 s on 8 vCPUs (AMD EPYC).", "r²SCAN+rVV10 relaxation in VASP, with the learned potential PET-MAD choosing the steps, 7 runs (95 to 99 atoms): 179 to 676 s each on 32 vCPUs (AMD EPYC, Intel Xeon).", "rev-vdW-DF2 single point of a molecule in VASP, after a rough start in RPBE (4 atoms): 90 s on 8 vCPUs (AMD EPYC).", "RPBE single point of a molecule in VASP, after a rough start in RPBE (4 atoms): 54 s on 8 vCPUs (AMD EPYC).", "HSE06-D3(BJ) single point of a molecule in VASP, after a rough start in RPBE (4 atoms): 32 s on 8 vCPUs (AMD EPYC).", "rev-vdW-DF2 single point in VASP, after a rough start in RPBE, 6 runs (95 to 99 atoms): 103 to 1,337 s each on 16 vCPUs (AMD EPYC, Intel Xeon).", "RPBE single point in VASP, after a rough start in RPBE, 6 runs (95 to 99 atoms): 134 to 848 s each on 16 vCPUs (AMD EPYC, Intel Xeon).", "HSE06-D3(BJ) single point in VASP, after a rough start in RPBE, 6 runs (95 to 99 atoms): 242 to 1,265 s each on 32 vCPUs (AMD EPYC, Intel Xeon).", "r²SCAN+rVV10 force constants by finite differences in VASP, 6 runs (95 to 99 atoms): 611 to 7,731 s each on 32 vCPUs (AMD EPYC, Intel Xeon).", "r²SCAN+rVV10 force constants by finite differences in VASP (4 atoms): 661 s on 8 vCPUs (AMD EPYC).", "r²SCAN+rVV10 search for saddles and their ends in VASP, with the learned potential PET-MAD choosing the steps, 2 runs (99 atoms): 28,468 to 87,662 s each on 32 vCPUs (AMD EPYC, Intel Xeon).", "search for open lines to the bond with the learned potential PET-MAD and D3(BJ) (99 atoms): 821 s on 16 vCPUs (AMD EPYC).", "search for an intact product with the learned potential PET-MAD and D3(BJ) (99 atoms): 432 s on 16 vCPUs (Intel Xeon)."]}